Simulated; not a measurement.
{"material": "amorphous Ti₆₃Al₂₀La₁₇ oxide", "nominal_atomic_percent": {"Al": 7.1, "La": 6.04, "O": 64.48, "Ti": 22.38}, "how_its_cells_were_made": "The learned potential PET-MAD-S 1.6 cooled 6 melts of about 100 atoms (starting temperature 2800 to 3500 K) at 62 to 78 K/ps, with its pressure corrected to DFT's, to 45% of their starting temperature, and then to 300 K in a few ps. VASP, in r²SCAN+rVV10 without spin, then relaxed each glass's atoms and volume at 0 K. Springs kept the hot anions from pairing. So fast a quench leaves more disorder than a real glass has, and the composition may really crystallise or unmix.", "cell": "Number 2 of 6. One cell's values scatter about the glass's.", "atoms_in_the_cell": {"Al": 6, "La": 6, "O": 62, "Ti": 22}, "structure": {"method": "A learned potential's quench, last relaxed in r²SCAN+rVV10 by our DFT code.", "cubic_cell_side_angstrom": 10.457, "positions_angstrom": {"Al": [[5.97, 4.02, 6.13], [8.63, 5.97, 4.84], [9.28, 7.39, 2.17], [9.75, 1.3, 10.42], [8.77, 10.27, 8.24], [9.54, 8.7, 6.11]], "La": [[7.66, 3.14, 3.33], [8.82, 3.49, 7.63], [3.65, 6.63, 6.62], [2.26, 3.02, 5.96], [6.29, 8.34, 4.38], [7.66, 7.03, 8.71]], "O": [[3.72, 9.06, 7.7], [6.88, 9.8, 2.39], [10.18, 2.31, 6.1], [5.42, 8.18, 9.45], [1.25, 6.98, 6.01], [2.61, 2.31, 8.29], [8.3, 4.54, 1.22], [1.98, 9.43, 2.94], [4.23, 4.32, 6.17], [2.99, 1.68, 2.04], [7.31, 4.71, 5.2], [9.5, 4.67, 3.87], [3.0, 8.66, 5.1], [1.48, 4.71, 7.59], [1.42, 3.74, 3.99], [8.28, 7.66, 5.49], [1.57, 7.25, 8.88], [1.47, 4.91, 10.26], [8.24, 0.62, 4.31], [4.0, 3.49, 10.37], [5.79, 7.62, 6.81], [3.6, 0.96, 6.03], [1.44, 10.13, 7.43], [10.04, 10.21, 9.49], [6.49, 4.98, 7.79], [6.08, 5.89, 10.3], [2.22, 6.49, 3.32], [10.07, 2.94, 9.79], [8.15, 7.22, 0.7], [8.32, 1.38, 8.89], [9.14, 10.35, 6.58], [5.52, 7.32, 2.06], [6.53, 2.51, 7.21], [3.32, 6.72, 0.85], [0.45, 3.75, 1.79], [9.92, 8.11, 7.78], [0.22, 9.35, 4.92], [9.98, 1.66, 3.25], [5.82, 2.56, 4.87], [10.28, 6.96, 3.75], [5.91, 0.51, 0.1], [7.35, 9.35, 8.46], [4.01, 9.56, 1.19], [0.09, 6.28, 1.35], [4.65, 10.34, 3.67], [8.48, 1.3, 1.17], [0.75, 1.0, 1.1], [3.27, 4.33, 2.55], [9.45, 5.58, 6.49], [1.59, 1.18, 4.42], [6.15, 10.07, 6.04], [7.86, 6.62, 3.15], [1.25, 8.63, 0.47], [9.56, 9.1, 2.24], [5.72, 2.06, 2.22], [9.54, 5.46, 9.12], [2.42, 10.37, 9.69], [3.83, 5.25, 8.66], [5.04, 0.74, 8.1], [6.52, 3.15, 9.85], [4.71, 6.47, 4.4], [5.67, 4.72, 2.26]], "Ti": [[5.49, 4.57, 9.29], [5.51, 1.29, 6.11], [9.92, 4.52, 0.25], [2.56, 4.01, 9.09], [4.67, 7.97, 0.56], [1.4, 7.99, 4.18], [7.06, 5.95, 1.53], [5.45, 0.3, 1.89], [1.2, 2.27, 2.73], [1.6, 6.76, 0.24], [10.05, 0.85, 5.06], [3.04, 10.32, 4.42], [1.03, 9.15, 8.9], [8.65, 0.13, 2.53], [3.07, 0.4, 8.02], [2.08, 10.17, 1.18], [6.46, 1.5, 9.19], [4.27, 3.15, 1.69], [0.62, 5.15, 3.13], [5.55, 9.17, 7.72], [0.39, 6.26, 7.42], [4.17, 5.97, 2.81]]}}, "density": {"method": "The volume that VASP's r²SCAN+rVV10 gave after the learned potential's quench.", "known_error": "It was 4% from the measured density (root mean square) in 45 oxide glasses and dense films.", "g_per_cm3": 4.42}, "thermal_conductivity": {"method": "Calculated by the harmonic theory of Allen and Feldman, in r²SCAN+rVV10 without spin, by our plane-wave PAW DFT code. That relaxed the cell's atoms again at its volume, to 0.003 eV/Å, and found its force constants by perturbation theory, at 500 eV and Γ. They were interpolated to 4×4×4 wavevectors, with the long-ranged forces of the Born charges. A mode's diffusivity sums its couplings to the others by the heat flux, and we gave that sum's delta function a Gaussian's standard deviation of 1.2 meV, which is four spacings of the lower half of the modes. The modes have Bose–Einstein statistics, and the structure is frozen at every temperature. Anharmonicity, the long free paths of sound waves, any electrons' heat and a film's interfaces are left out.", "known_error": "It usually reads low, and it failed its check on films. For about 55 bulk oxide glasses at room temperature, it gave a median 0.8 of the measured value, and 0.65 to 1.1 for eight in ten. About a quarter of those were measured as diffusivities, which we multiplied by our own heat capacities. For 19 oxide and nitride films the median was 0.8 too, but that range was 0.5 to 1.6, and it predicted the changes between one laboratory's films no better than assuming none. In–Zn and In–Ga–Zn oxides read 0.45 to 0.75, and no oxide of Hf or Zr could be checked. Other temperatures are nearly unchecked, and the cold values can be much lower still, as Si₃N₄'s was at 100 K.", "cautions": ["Some of these results are doubtful; see the notes after them."], "at_300_k_w_per_m_k": 1.1, "along_x_y_and_z_at_300_k_w_per_m_k": [1.02, 1.19, 1.08], "by_temperature_w_per_m_k": {"100 K": 0.498, "150 K": 0.725, "200 K": 0.891, "250 K": 1.01, "300 K": 1.1, "400 K": 1.21, "500 K": 1.27, "600 K": 1.31}, "notes_on_the_results": {"cautions": ["In this cell, some interpolated modes away from Γ are imaginary, and are left out.", "In this cell, halving or doubling the Gaussian changes the value at 100 K by 10%."]}}, "dielectric_response": {"method": "Perturbation theory in r²SCAN+rVV10 by our DFT code, on a shifted 2×2×2 mesh, with the ions' part from the harmonic modes at Γ. One soft mode can dominate that part in a cell.", "known_error": "These weren't themselves checked against measurements. In 356 oxide cells both constants were a median 2% above those of a method in VASP, whose static constant erred by about 25% against measured oxides. That one was 1.6 to 1.8 times too high for five of nine films with much La or Zr, and only 0.4 to 0.6 of the four highest measured constants, those of Nb₂O₅, SrTa₂O₆, LaLuO₃ and a bismuth borate.", "electronic_dielectric_constant": 4.81, "static_dielectric_constant": 28.3, "mean_born_charges_e": {"Al": 3.22, "La": 4.48, "O": -2.49, "Ti": 4.91}}, "run_times": ["r²SCAN+rVV10 relaxation, perturbation theory with a field and Allen–Feldman sums in our DFT code (96 atoms): 534 s on 16 vCPUs (AMD EPYC)."]}